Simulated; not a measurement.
{"formula": "Ca4Zr3TaN8", "space_group": "R-3m", "property": "Bader charges", "method": {"name": "r²SCAN, with Bader's analysis of the density", "program": "our DFT code", "known_error": "In our tests on over 100 crystals, our DFT code's and VASP's mean charges of an element differed by 0.01 e in the median, and by about 0.3 e at most, in perchlorates, where our DFT code's match a calculation with all the electrons."}, "notes": ["A Bader charge is not an oxidation state: in a salt it's usually smaller, and in an alloy it also counts how the atoms share the space.", "Our own script averages the atoms' charges, and gives any maximum of the density on a bond between two like atoms of a non-metal or metalloid to those atoms.", "Electrons between the atoms, as in an electride, count as an atom's unless the density has a maximum there.", "The values leave out spin–orbit coupling."], "values": {"mean_charges_e": {"Ca": 1.4, "Zr": 2.27, "Ta": 2.46, "N": -1.86}, "mean_basin_volumes_Å3": {"Ca": 11.5, "Zr": 11.0, "Ta": 10.7, "N": 14.6}}, "structure": {"cell": {"a": 6.541, "c": 16.719}, "sites": [["Ca", "3a", 0, 0, 0], ["Ca", "9e", 0.5, 0, 0], ["Zr", "9d", 0.5, 0, 0.5], ["Ta", "3b", 0, 0, 0.5], ["N", "6c", 0, 0, 0.2383], ["N", "18h", 0.1609, 0.8391, 0.5709]], "relaxed_in": "r²SCAN", "starting_structure": "a calculated one from the Alexandria database"}, "ground_state": {"method": "r²SCAN", "program": "our DFT code", "energy_above_hull_meV_per_atom": 0, "magnetic_order": "none"}, "notes_on_the_results": {"notes": ["The remaining notes are on the crystal's structure and ground state.", "The ground state's Fermi level lies about 0.9 eV above a gap of about 0.7 eV, with 1 electron between them for every 16 atoms."]}, "run_times": {"this_property": ["Our DFT code, r²SCAN single point with Bader charges (16 atoms, 10×10×10 k-mesh): 15 s on 16 vCPUs (AMD EPYC)."]}}